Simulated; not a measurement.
{"formula": "IO2", "space_group": "P2_1/c", "property": "orbital make-up of the electronic states", "method": {"name": "r²SCAN+rVV10, with Löwdin's projections of the states", "program": "our DFT code", "known_error": "In our tests on 61 crystals, our DFT code and VASP agreed within 0.05 eV on a centre and 1 point on a share nine times in ten, but another choice of orbitals often changes a share by 10 to 60% of itself, and typically moves a centre by 0.1 eV, or by 0.3 for an early metal's d and 0.7 for a metal's p."}, "notes": ["Our DFT code projects the states on free atoms' orbitals, made orthogonal by Löwdin's method, and our own script averages over energy, so counts and shares are approximate.", "A shell's centre is the mean energy of the middle 80% of its filled states, over all its element's atoms, and its marks are the means around their 10% and 90% points. Its count includes its share of the bonds, so a formally empty shell has one too.", "What a shell has below the lowest energy that is counted, as in the 2s bands of N, O and F, is left out, so its count can be short.", "Energies are from the valence-band top, and states are counted down to −12 eV. A shell may have gaps between its marks, so its centre is a mean and needn't be a level. Weight in a distant band can pull a mark far out, and the centre too.", "The shares of the highest filled and the lowest empty state are means over any states that are degenerate with them. Those within 0.3 eV can differ, since a flatter band nearby can outweigh that state.", "The rest of the states lies in shells that aren't named, such as most elements' outer s, or in no orbital, as between the atoms.", "These states are calculated without spin–orbit coupling, which would split I 5p.", "The remaining notes are on the crystal's structure and ground state.", "The gap in r²SCAN+rVV10 is typically 20 to 30% too narrow, by our tests."], "values": {"filled_shells": {"I 5p": {"electrons_per_atom": 2.7, "centre_eV": -4.8, "lower_mark_eV": -7.7, "upper_mark_eV": -0.8}, "O 2p": {"electrons_per_atom": 4.8, "centre_eV": -3.58, "lower_mark_eV": -7.0, "upper_mark_eV": -1.8}}, "shares_within_0.3_eV_of_the_valence_band_top_percent": {"I 5p": 59, "O 2p": 37, "the rest": 4}, "shares_within_0.3_eV_of_the_conduction_band_bottom_percent": {"I 5p": 61, "O 2p": 23, "the rest": 16}, "shares_of_the_highest_filled_state_percent": {"I 5p": 59, "O 2p": 37, "the rest": 4}, "shares_of_the_lowest_empty_state_percent": {"I 5p": 61, "O 2p": 22, "the rest": 17}}, "structure": {"cell": {"a": 7.663, "b": 6.682, "c": 8.267, "beta": 116.2}, "sites": [["I", "4e", 0.1381, 0.1305, 0.3106], ["I", "4e", 0.3234, 0.7433, 0.1398], ["O", "4e", 0.0588, 0.7428, 0.5067], ["O", "4e", 0.3098, 0.0516, 0.2097], ["O", "4e", 0.3148, 0.0482, 0.5528], ["O", "4e", 0.3199, 0.6492, 0.3415]], "relaxed_in": "r²SCAN+rVV10", "starting_structure": "a measured one from the Crystallography Open Database"}, "ground_state": {"method": "r²SCAN+rVV10", "program": "our DFT code", "energy_above_hull_meV_per_atom": 13, "magnetic_order": "none"}, "run_times": {"this_property": ["Our DFT code, r²SCAN+rVV10 single point with density of states (24 atoms, 4×4×4 k-mesh, 576-point k-mesh for the density of states): 74 s on 16 vCPUs (AMD EPYC)."]}}